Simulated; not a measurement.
{"formula": "VOCl", "space_group": "Pmmn", "property": "an insulator's band gap by Slater's half-occupation idea, a semilocal stand-in for GW", "method": {"name": "the DFT-1/2 method, starting from the crystal as relaxed in r²SCAN+U+rVV10 (U = 1 eV on V)", "program": "VASP 6.6.1; Quantum ESPRESSO 7.5 for the free atoms' tabulated potentials", "in_general": "Ferreira, Marques and Teles's method (2008) adds to PBEsol the change in an atom's potential on losing half an electron, cut off to give the widest gap. It is self-consistent, without spin–orbit coupling. Against Tran and Blaha's measured gaps (2017), ours average 0.3 eV too wide for 32 semiconductors (at worst 1.0), and too narrow for five wide-gap oxides (0.5), seven wide-gap halides (1.0), and copper(I) oxide and halides (0.9). Quantum ESPRESSO's atomic code gives that change in the potential, and VASP the levels. Our own scripts trim the change, add it to the PAW data, choose the shells and radii, and find the band edges.", "caveats": ["The method is poor for magnets. In our tests the gaps of Fe₂O₃, MnO and NiO lay 0.6, 1.6 and 3.3 eV under the measured ones, Cr₂O₃'s wasn't widened, and CoO's and EuO's stayed closed. Both spins have the same correction here, but Doumont, Tran and Blaha (2019) did little better on the first five with one that depends on the spin. It can also err the other way: ferromagnetic GdN got a least direct gap of 1.9 eV, for a measured optical gap of 0.9 (Trodahl et al., 2007)."]}, "notes": ["The method is poor for magnets. In our tests the gaps of Fe₂O₃, MnO and NiO lay 0.6, 1.6 and 3.3 eV under the measured ones, Cr₂O₃'s wasn't widened, and CoO's and EuO's stayed closed. Both spins have the same correction here, but Doumont, Tran and Blaha (2019) did little better on the first five with one that depends on the spin. It can also err the other way: ferromagnetic GdN got a least direct gap of 1.9 eV, for a measured optical gap of 0.9 (Trodahl et al., 2007)."], "values": {"band_gap_in_PBEsol-1/2_in_eV": null, "excess_of_the_least_direct_gap_over_the_band_gap_in_PBEsol-1/2_in_eV": null}, "structure": {"origin_choice": 2, "cell": {"a": 3.31, "b": 3.753, "c": 7.917}, "sites": [["V", "2a", 0.25, 0.25, 0.1166], ["O", "2b", 0.25, 0.75, 0.0457], ["Cl", "2b", 0.25, 0.75, 0.6687]], "relaxed_in": "r²SCAN+U+rVV10 (U = 1 eV on V)", "starting_structure": "a measured one from the Crystallography Open Database"}, "notes_on_the_results": {"notes": ["Band gap in PBEsol-1/2, by VASP, on the structure and in the magnetic order that r²SCAN+U+rVV10 gave: not settled, since it ended without a gap, and its open shell may be in other orbitals than the ground state's: it began from free atoms.", "Moments within atomic spheres in PBEsol-1/2: V 1.48 μB (r²SCAN+U+rVV10 has 1.51)."]}, "run_times": {"this_calculation": ["VASP, PBEsol-1/2 ground state and band-edge search, with the coarser runs that choose the correction (12 atoms, 63 k-points, spin-polarised): 35 min on 16 vCPUs (AMD EPYC)."]}}